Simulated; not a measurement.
{"material": "amorphous SiO₂/largely crystalline HfO₂ with an oxide layer of 50% Sr and 50% Ti", "family": "dipole layers between amorphous silica and largely crystalline hafnia", "design": {"dopant": "Sr", "codopant": "Ti", "share": 50}, "added_cations_1e14_per_cm2": {"Sr": 3.63, "Ti": 3.63}, "method": "Learned potentials made this structure. NEP89 quenched the two films, and PET-MAD relaxed them, and then, with every mass set to 25 u, melted the middle of the stack at 5000 K, held it at 3200 K for 4.5 ps, cooled it to 1400 K in 9 ps and then to 100 K, and relaxed it. r²SCAN at 500 eV (PAW, Γ point, dipole correction) then relaxed it for up to 12 steps, towards 0.12 eV/Å. Atoms tagged 0 stayed where the potentials put them, and those tagged 2 moved as one body. The undoped stacks' and crystalline oxides' values were calculated beforehand in the DFT code, with the same PAW files. A threshold shift is the vacuum step of a blank, which is the same stack with a layer of HfO₂, less this stack's.", "check_against_measurements": "This method missed its check: for six elements, differences between mean shifts were 0.32 V off, where 0.25 was allowed and predicting no change gives 0.44. That supports a large change's direction, and not its size. The other quantities are unchecked. Measured with Sr alone, in other stacks: the most negative of five caps of unknown dose (Kirsch et al., Applied Physics Letters, 2008), whose shifts were 0.25 to 0.6 V in size (Sivasubramani et al., VLSI Symposium 2007). Measured with Ti alone, in other stacks: about +0.25 V for 1 nm of its oxide (Maeng et al., Applied Physics Letters 96, 082905, 2010).", "limits": "There is no silicon channel, gate metal or fixed charge, and the layer was put at the interface by hand. The potentials have no explicit long-range electrostatics. PET-MAD's energies favour large dipoles more than r²SCAN's do, so it probably exaggerates differences between layers. The slab's free faces can set its gap. The melt's height is fixed by an assumed volume for each oxide, which the added thickness mostly repeats.", "note": "This is one small glass. Its step scatters from glass to glass by 0.6 to 1.2 V, depending on the layer, so only the mean of many is a prediction. A state's shares are as the DFT code divides it among the atoms, and another division would give other shares.", "zero_of_the_shifts": "The blank only adds HfO₂ to HfO₂, which should shift nothing, yet its vacuum step lies 0.26 ± 0.05 V from that of the stack with no layer, for an unknown cause. So the zero of these shifts is unsure by about that much, and those from the blank were mostly more negative than the measured ones.", "threshold_shift_of_all_cells_V": {"mean": -0.597, "standard_error": 0.075, "cells": 128, "mean_from_the_stack_with_no_layer": -0.332}, "r2SCAN": {"vacuum_step_hafnia_less_silica_eV": -1.341, "slab_gap_eV": 3.161, "highest_filled_state_shares": {"O": 0.93, "Si": 0.04, "Hf": 0.0, "Ti": 0.0, "Sr": 0.03}, "lowest_empty_state_shares": {"O": 0.25, "Si": 0.0, "Hf": 0.05, "Ti": 0.69, "Sr": 0.0}, "threshold_shift_V": 0.366, "largest_force_left_eV_per_angstrom": 1.921, "dopants": {"Sr": {"effective_coordination_number": 5.53, "oxygen_bond_angstrom": 2.506, "share_of_its_oxygens_on_Si": 0.68, "share_of_its_oxygens_on_Hf": 0.36}, "Ti": {"effective_coordination_number": 4.32, "oxygen_bond_angstrom": 1.865, "share_of_its_oxygens_on_Si": 0.35, "share_of_its_oxygens_on_Hf": 0.65}}, "Si_O_Si_bridges": 43, "oxygens_on_one_Si": 11, "O_O_bonds": 0}, "structure_from_the_learned_potentials": {"cell_angstrom": [10.5, 10.5, 29.0], "elements": "O O O O O O Si O Si Si Si O O O O O Si Si Si O O O O O O Si Si Si O O O Si O O O O Si O O O O Si O O O O Si Si O O Si Si O O Si O O O O O Si Si Si Si O O O Si O O O Si O O Hf O O Hf O Hf O O O Hf O Hf O O O O Hf O Hf Hf Hf Hf O O O O O O Hf O O O Hf O Hf O O O O Hf O O Hf Hf O O O Hf O O Hf O Hf O O O Hf Hf O O O Hf Hf O O O O Hf O O Ti O Sr O O O O O O Ti O O Sr Sr Ti Sr O O O Ti", "tags": "10111001101101000101001001100010000101111001000010001111001111100101010121112212222122111221211121121122211112112222121221122112211122122111222111111111111111111111", "positions_angstrom": [[7.966, 2.524, 10.016], [5.072, 6.774, 6.48], [5.901, 5.92, 9.816], [7.622, 4.163, 12.13], [9.232, 9.426, 11.667], [7.881, 7.636, 6.143], [1.552, 8.604, 6.486], [7.297, 8.006, 10.78], [4.512, 5.144, 9.65], [4.148, 9.952, 6.318], [7.668, 9.526, 11.18], [3.536, 5.58, 10.915], [2.979, 3.093, 6.387], [3.842, 1.061, 10.358], [3.766, 5.393, 8.21], [9.77, 1.144, 8.575], [4.413, 2.364, 6.619], [3.376, 5.333, 15.135], [8.202, 1.289, 8.979], [4.792, 3.598, 9.988], [1.189, 4.68, 7.969], [5.832, 3.13, 6.311], [3.537, 9.678, 17.805], [2.469, 7.542, 7.35], [9.342, 5.638, 5.422], [0.197, 5.347, 11.22], [9.816, 1.278, 13.273], [9.357, 4.074, 5.869], [6.7, 7.83, 8.335], [0.802, 9.751, 7.349], [0.863, 6.503, 10.179], [0.252, 5.694, 8.83], [4.373, 0.968, 5.771], [9.897, 6.681, 7.83], [2.63, 5.498, 5.887], [7.687, 6.512, 13.767], [3.447, 0.871, 8.772], [9.797, 0.045, 14.361], [0.723, 9.87, 9.94], [5.989, 2.112, 11.721], [9.71, 5.684, 12.475], [7.42, 2.819, 6.591], [1.883, 1.278, 8.589], [3.529, 3.09, 12.132], [0.444, 3.66, 5.781], [4.423, 2.023, 8.207], [1.805, 4.212, 6.512], [0.62, 0.262, 8.588], [4.638, 8.581, 14.051], [3.784, 10.035, 7.911], [9.432, 7.019, 6.29], [6.34, 7.835, 6.757], [2.794, 6.825, 15.445], [9.959, 4.672, 9.919], [6.07, 7.559, 9.796], [1.417, 4.586, 11.992], [8.34, 2.939, 5.183], [7.462, 1.465, 7.524], [2.418, 4.0, 15.23], [1.096, 8.729, 12.354], [4.555, 2.372, 11.027], [8.303, 5.13, 13.26], [3.023, 4.651, 12.148], [3.541, 6.37, 6.935], [8.438, 3.956, 7.267], [7.661, 10.494, 9.842], [2.795, 9.296, 5.613], [7.525, 2.643, 11.579], [5.598, 9.187, 6.193], [0.454, 0.826, 12.152], [0.24, 7.899, 5.746], [0.321, 9.805, 11.498], [7.768, 3.077, 21.799], [0.38, 1.653, 16.296], [2.281, 6.671, 19.707], [0.913, 6.621, 18.134], [7.767, 10.078, 21.8], [3.929, 1.323, 22.296], [8.386, 4.256, 14.656], [1.264, 6.572, 23.392], [7.811, 1.325, 23.756], [10.296, 6.574, 21.998], [10.295, 3.074, 22.0], [4.762, 1.048, 17.4], [2.558, 4.823, 23.768], [1.264, 3.072, 23.392], [2.728, 3.943, 17.992], [5.402, 8.054, 16.672], [8.818, 9.986, 18.081], [7.811, 4.825, 23.755], [6.518, 3.072, 23.386], [3.651, 8.453, 20.197], [9.181, 4.824, 22.284], [2.154, 3.039, 19.813], [4.658, 4.683, 18.237], [7.616, 9.996, 19.685], [0.118, 1.323, 23.812], [1.162, 8.443, 19.768], [8.676, 2.497, 17.185], [5.372, 1.322, 23.817], [2.943, 1.713, 16.686], [2.108, 9.864, 15.202], [1.264, 10.072, 23.392], [0.117, 4.824, 23.814], [2.518, 6.576, 21.81], [8.985, 8.298, 20.065], [10.29, 5.012, 18.503], [8.864, 6.639, 17.971], [3.672, 8.564, 15.783], [10.294, 10.072, 22.001], [1.011, 1.205, 19.913], [3.546, 1.375, 19.89], [5.042, 10.073, 22.004], [6.518, 6.572, 23.385], [2.559, 1.326, 23.769], [5.371, 8.322, 23.817], [4.973, 8.319, 18.614], [9.181, 1.323, 22.284], [1.186, 4.936, 20.021], [2.516, 3.077, 21.809], [7.769, 6.577, 21.799], [7.736, 6.544, 19.686], [0.048, 4.388, 16.453], [2.559, 8.325, 23.766], [3.931, 8.322, 22.295], [0.823, 10.164, 17.886], [10.202, 8.33, 18.279], [5.371, 4.823, 23.817], [7.81, 8.324, 23.754], [0.521, 3.062, 18.476], [2.309, 10.17, 19.597], [9.938, 1.28, 18.445], [0.117, 8.322, 23.814], [5.042, 3.073, 22.004], [6.301, 5.799, 18.532], [6.518, 10.072, 23.386], [9.182, 8.323, 22.284], [5.345, 2.852, 17.859], [8.772, 1.169, 20.071], [4.113, 0.397, 12.892], [5.043, 6.572, 22.003], [3.929, 4.822, 22.296], [2.516, 10.079, 21.81], [3.806, 4.676, 20.141], [1.755, 3.067, 16.724], [5.936, 10.37, 18.629], [2.43, 1.638, 13.96], [10.372, 2.583, 14.007], [6.814, 9.921, 12.497], [4.716, 8.265, 10.152], [8.972, 4.974, 20.055], [3.728, 6.673, 18.332], [4.676, 5.095, 16.078], [0.507, 10.173, 15.919], [3.586, 5.403, 13.467], [10.272, 8.535, 16.164], [3.364, 8.085, 11.968], [6.93, 6.166, 16.063], [5.423, 10.234, 13.745], [9.634, 8.034, 13.771], [5.212, 0.387, 15.534], [8.426, 1.652, 12.511], [6.499, 8.199, 19.874], [9.495, 3.133, 15.72]]}, "structure_after_r2SCAN": {"cell_angstrom": [10.5, 10.5, 29.0], "elements": "O O O O O O Si O Si Si Si O O O O O Si Si Si O O O O O O Si Si Si O O O Si O O O O Si O O O O Si O O O O Si Si O O Si Si O O Si O O O O O Si Si Si Si O O O Si O O O Si O O Hf O O Hf O Hf O O O Hf O Hf O O O O Hf O Hf Hf Hf Hf O O O O O O Hf O O O Hf O Hf O O O O Hf O O Hf Hf O O O Hf O O Hf O Hf O O O Hf Hf O O O Hf Hf O O O O Hf O O Ti O Sr O O O O O O Ti O O Sr Sr Ti Sr O O O Ti", "tags": "10111001101101000101001001100010000101111001000010001111001111100101010121112212222122111221211121121122211112112222121221122112211122122111222111111111111111111111", "positions_angstrom": [[7.975, 2.622, 9.867], [5.072, 6.774, 6.48], [5.836, 5.888, 9.831], [7.565, 4.389, 11.864], [9.126, 9.524, 11.631], [7.881, 7.636, 6.143], [1.552, 8.604, 6.486], [7.182, 8.06, 10.796], [4.468, 5.048, 9.655], [4.148, 9.952, 6.318], [7.556, 9.589, 11.155], [3.403, 5.631, 10.79], [2.979, 3.093, 6.387], [3.773, 1.02, 10.359], [3.766, 5.393, 8.21], [9.77, 1.144, 8.575], [4.413, 2.364, 6.619], [3.154, 5.679, 14.952], [8.202, 1.289, 8.979], [4.585, 3.511, 10.098], [1.189, 4.68, 7.969], [5.832, 3.13, 6.311], [3.232, 9.835, 17.523], [2.469, 7.542, 7.35], [9.342, 5.638, 5.422], [0.109, 5.47, 11.213], [9.724, 1.478, 13.119], [9.357, 4.074, 5.869], [6.7, 7.83, 8.335], [0.802, 9.751, 7.349], [0.812, 6.585, 10.155], [0.252, 5.694, 8.83], [4.373, 0.968, 5.771], [9.897, 6.681, 7.83], [2.63, 5.498, 5.887], [7.485, 6.689, 13.58], [3.447, 0.871, 8.772], [9.566, 0.273, 14.218], [0.696, 9.864, 9.94], [6.032, 2.284, 11.641], [9.585, 5.877, 12.408], [7.42, 2.819, 6.591], [1.883, 1.278, 8.589], [3.368, 3.262, 12.168], [0.444, 3.66, 5.781], [4.423, 2.023, 8.207], [1.805, 4.212, 6.512], [0.62, 0.262, 8.588], [4.196, 9.116, 13.565], [3.784, 10.035, 7.911], [9.432, 7.019, 6.29], [6.34, 7.835, 6.757], [2.617, 7.186, 15.19], [9.95, 4.705, 9.923], [6.01, 7.532, 9.771], [1.302, 4.765, 12.048], [8.34, 2.939, 5.183], [7.462, 1.465, 7.524], [2.121, 4.399, 15.033], [0.958, 8.826, 12.379], [4.422, 2.262, 11.272], [8.122, 5.318, 13.07], [2.916, 4.801, 12.086], [3.541, 6.37, 6.935], [8.438, 3.956, 7.267], [7.577, 10.542, 9.82], [2.795, 9.296, 5.613], [7.494, 2.845, 11.394], [5.598, 9.187, 6.193], [0.38, 0.934, 12.063], [0.24, 7.899, 5.746], [0.215, 9.888, 11.477], [7.525, 3.278, 21.536], [0.123, 1.875, 16.144], [2.015, 6.898, 19.456], [0.659, 6.841, 17.89], [7.525, 10.279, 21.536], [3.686, 1.524, 22.033], [8.117, 4.387, 14.426], [1.021, 6.773, 23.128], [7.569, 1.526, 23.493], [10.053, 6.775, 21.734], [10.052, 3.275, 21.736], [4.391, 1.343, 17.343], [2.316, 5.024, 23.504], [1.022, 3.273, 23.128], [2.458, 4.206, 17.738], [5.15, 8.252, 16.369], [8.556, 10.208, 17.829], [7.568, 5.025, 23.491], [6.276, 3.272, 23.123], [3.389, 8.684, 19.925], [8.939, 5.024, 22.02], [1.88, 3.294, 19.554], [4.42, 4.895, 18.002], [7.347, 10.21, 19.414], [-0.125, 1.523, 23.549], [0.884, 8.649, 19.544], [8.413, 2.698, 16.99], [5.129, 1.522, 23.554], [2.72, 2.044, 16.324], [1.826, 10.174, 15.004], [1.022, 10.272, 23.129], [-0.126, 5.025, 23.55], [2.275, 6.777, 21.547], [8.715, 8.51, 19.811], [10.026, 5.236, 18.258], [8.6, 6.86, 17.715], [3.506, 9.009, 15.479], [10.051, 10.273, 21.737], [0.796, 1.439, 19.727], [3.296, 1.589, 19.282], [4.8, 10.273, 21.741], [6.275, 6.772, 23.122], [2.316, 1.527, 23.505], [5.128, 8.522, 23.554], [4.701, 8.527, 18.312], [8.939, 1.524, 22.021], [0.93, 5.162, 19.779], [2.274, 3.278, 21.545], [7.526, 6.777, 21.536], [7.479, 6.761, 19.435], [-0.267, 4.622, 16.222], [2.316, 8.526, 23.502], [3.688, 8.523, 22.031], [0.562, 10.394, 17.71], [9.934, 8.54, 18.043], [5.128, 5.023, 23.554], [7.568, 8.525, 23.49], [0.258, 3.297, 18.254], [2.017, 10.352, 19.325], [9.705, 1.509, 18.243], [-0.126, 8.522, 23.55], [4.8, 3.273, 21.741], [6.07, 5.978, 18.283], [6.276, 10.272, 23.123], [8.939, 8.523, 22.02], [5.146, 3.078, 17.605], [8.513, 1.374, 19.831], [4.275, 1.257, 12.662], [4.8, 6.772, 21.739], [3.686, 5.023, 22.032], [2.274, 10.279, 21.546], [3.565, 4.818, 19.894], [1.501, 3.367, 16.455], [5.659, 10.589, 18.374], [2.264, 1.876, 13.833], [10.278, 2.786, 13.851], [6.707, 10.071, 12.452], [4.651, 8.266, 10.031], [8.718, 5.191, 19.804], [3.492, 6.852, 18.136], [4.427, 5.343, 15.897], [0.24, 10.429, 15.727], [3.505, 5.682, 13.317], [10.041, 8.759, 15.982], [3.077, 7.971, 11.641], [6.692, 6.338, 15.836], [5.25, 10.6, 13.533], [9.494, 8.128, 13.71], [4.812, 0.444, 15.36], [8.392, 1.862, 12.327], [6.233, 8.407, 19.565], [9.23, 3.305, 15.521]]}, "run_times": ["melt and quench of 2 cells with the learned potential PET-MAD, 64 runs (164 atoms): 2,207 to 5,026 s each on 4 vCPUs (AMD EPYC, Intel Xeon).", "r²SCAN relaxation, 128 runs (164 atoms): 118 to 1,129 s each on 16 vCPUs (AMD EPYC, Intel Xeon).", "HSE06 single point, 4 runs (164 atoms): 443 to 894 s each on 16 vCPUs (AMD EPYC, Intel Xeon)."]}